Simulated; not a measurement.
{"formula": "K3YTa2O8", "space_group": "P-3m1", "property": "band gap", "method": {"name": "HSE06, without phonons or spin–orbit coupling, but for the values that name the coupling", "program": "dft"}, "notes": ["The change that spin–orbit coupling makes to the gap is from HSE06 made self-consistent with it."], "structure": {"cell": {"a": 6.1, "c": 7.615}, "sites": [["K", "1a", 0, 0, 0], ["K", "2d", "1/3", "2/3", 0.3336], ["Y", "1b", 0, 0, 0.5], ["Ta", "2d", "1/3", "2/3", 0.7725], ["O", "2d", "1/3", "2/3", 0.0092], ["O", "6i", 0.1697, 0.8303, 0.6796]], "relaxed_in": "r²SCAN", "starting_structure": "a calculated one from the Alexandria database"}, "values": {"band_gap_eV": 5.86, "gap_type": "indirect", "valence_top_at": "M", "conduction_bottom_at": "Γ", "least_direct_gap_eV": 5.93, "least_direct_gap_at": "Γ", "band_gap_with_spin_orbit_eV": 5.86, "least_direct_gap_with_spin_orbit_eV": 5.89}, "ground_state": {"method": "r²SCAN", "program": "dft", "energy_above_hull_meV_per_atom": 59, "band_gap_eV": 4.96, "band_gap_with_spin_orbit_eV": 4.95, "magnetic_order": "none"}, "notes_on_the_results": {"on_the_method": {"known_error": "In our tests on 35 oxides of early transition metals to which it gave over 4 eV, HSE06's gap was always wider than the measured one, mostly an edge of absorption, by 1.0 eV on average."}}, "run_times": {"this_property": ["HSE06 single point with band energies, 2 runs (14 atoms, 18 k-points): 11 s (bands at 1 k-point) and 15 s (bands at 2 k-points) on 16 vCPUs (Intel Xeon).", "HSE06+SOC single point with band energies (14 atoms, 18 k-points, bands at 1 k-point): 31 s on 16 vCPUs (AMD EPYC).", "Together these used 15 vCPU-minutes."]}}